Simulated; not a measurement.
{"formula": "CoTi2O5", "space_group": "Cmcm", "property": "electric field gradients and quadrupole couplings", "method": {"name": "r²SCAN+U (U = 2.3 eV on Co and 1.4 eV on Ti)", "program": "dft", "known_error": "In our tests on 74 crystals, none a known magnet or with a U, 83 quadrupole couplings lay typically 10% from the measured ones, but small ones can be far off, and in four salts with nearly degenerate d orbitals Fe's Mössbauer splittings were mostly 1.6 to 3 times too large."}, "notes": ["The gradients are for atoms at rest. Vzz is the tensor's principal value of largest size. A coupling is the size of eQVzz/h, for the isotope's tabulated quadrupole moment Q (Stone, IAEA, INDC(NDS)-0833, 2021). A site's number counts its element's sites in the structure's order.", "The gradients are those of the magnetic state, whose order, uneven filling of the orbitals or slight distortion can give a site a gradient or an asymmetry that the structure's symmetry forbids. Where it makes a site's atoms differ, the largest is given. An NQR line leaves out the hyperfine field of that order, which would split it.", "The remaining notes are on the crystal's structure and ground state.", "In our tests on oxides, the gap in r²SCAN with a U missed measured ones by 0.5 eV on average, and was about as often too wide as too narrow.", "r²SCAN+U can choose the wrong magnetic order, or give one to a crystal that really has none."], "caution": "The crystal's structure or ground state is in some doubt; see the notes after the results.", "values": {"sites": {"Co": {"Vzz_1e21_V_per_m2": 4.96, "asymmetry": 0.69, "Vzz_axis": "along a", "isotope": "59Co", "quadrupole_coupling_size_MHz": 50.4, "highest_NQR_line_MHz": 10.2}, "Ti": {"Vzz_1e21_V_per_m2": 1.81, "asymmetry": 0.6, "isotope": "49Ti", "quadrupole_coupling_size_MHz": 10.8, "highest_NQR_line_MHz": 2.23}, "O1": {"Vzz_1e21_V_per_m2": 0.58, "asymmetry": 0.7, "isotope": "17O", "quadrupole_coupling_size_MHz": 0.359, "highest_NQR_line_MHz": 0.1}, "O2": {"Vzz_1e21_V_per_m2": 2.18, "asymmetry": 0.1, "isotope": "17O", "quadrupole_coupling_size_MHz": 1.35, "highest_NQR_line_MHz": 0.403}, "O3": {"Vzz_1e21_V_per_m2": 1.96, "asymmetry": 0.44, "isotope": "17O", "quadrupole_coupling_size_MHz": 1.22, "highest_NQR_line_MHz": 0.352}}}, "structure": {"cell": {"a": 3.725, "b": 9.754, "c": 10.114}, "sites": [["Co", "4c", 0, 0.1906, 0.25], ["Ti", "8f", 0, 0.1337, 0.5673], ["O", "4c", 0, 0.786, 0.25], ["O", "8f", 0, 0.0466, 0.1114], ["O", "8f", 0, 0.3137, 0.0599]], "relaxed_in": "r²SCAN+U (U = 2.3 eV on Co and 1.4 eV on Ti)", "starting_structure": "a calculated one from the Materials Project"}, "ground_state": {"method": "r²SCAN+U", "program": "dft", "energy_above_hull_meV_per_atom": 0, "magnetic_order": "antiferromagnetic"}, "notes_on_the_results": {"notes": ["By Löwdin's projections, Co's d orbitals hold 7.23 electrons, and dxy + dx²−y² − (dxz + dyz)/2 − dz² is +0.13, with z along the axis of Vzz. These counts move charge from anions to cations, so they compare only between sites with like neighbours, and to about 0.03 electron. A positive imbalance makes Vzz more positive, but uneven p orbitals, which aren't counted, often outweigh it.", "The remaining notes are on the crystal's structure and ground state.", "The electrons with a U may settle in several states, and this is the lowest that a search found in this cell."]}, "run_times": {"this_property": ["r²SCAN+U single point with electric field gradients (32 atoms, 120 k-points, spin-polarised): 34 s on 16 vCPUs (AMD EPYC).", "r²SCAN+U single point (32 atoms, 120 k-points, spin-polarised): 42 s on 16 vCPUs (AMD EPYC).", "Together these used 20 vCPU-minutes."]}}